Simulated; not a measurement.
{"formula": "Na2Sc2TiS6", "space_group": "C2/m", "property": "relaxed structure and formation energy", "method": {"name": "r²SCAN", "program": "dft", "known_error": "On compounds other than oxides and halides in our tests, it missed measured formation enthalpies by 0.06 eV per atom and volumes by 1.6% on average. Its competing phases and elements may have used any of our builds. Put on one zero, their energies agreed within 0.13 meV per atom in nine of ten, but about one magnetic run in fifty ended in another state."}, "notes": ["A learned potential took the relaxation's first steps, and DFT finished it. No distortion of lower symmetry was looked for, except any that an order of spins or orbitals brings, so the crystal may be unstable against one.", "The hull is built from a list of measured and predicted phases of these elements, in the same method. Most of those were relaxed by a learned potential and then loosely by DFT, which in a few left the potential's cell as it was.", "In our tests the cohesive energies of 22 transition metals missed by 0.4 eV per atom on average, and a compound carries its elements' errors in proportion.", "A label such as S1 counts that element's sites, in the structure's order.", "The formation energy is relative to bcc Na, hcp Sc (ferromagnetic in r²SCAN, unlike the real metal; the moments lower that metal by about 40 meV per Sc atom), ω-Ti (lower in r²SCAN than its usual form) and orthorhombic S₈.", "Our list of phases has no other structure of this formula, so none was compared.", "The gap in r²SCAN is typically 20 to 30% too narrow, by our tests."], "structure": {"cell": {"a": 6.355, "b": 10.924, "c": 7.009, "beta": 107.79}, "sites": [["Na", "4g", 0, 0.1697, 0], ["Sc", "4h", 0, 0.3331, 0.5], ["Ti", "2c", 0, 0, 0.5], ["S", "4i", 0.2467, 0, 0.2905], ["S", "8j", 0.2311, 0.1598, 0.711]], "relaxed_in": "r²SCAN", "before_relaxation": {"source": "a calculated one from the Alexandria database", "space_group": "C2/m", "cell": {"a": 6.363, "b": 10.936, "c": 7.095, "beta": 107.65}, "sites": [["Na", "4g", 0, 0.1694, 0], ["Sc", "4h", 0, 0.3329, 0.5], ["Ti", "2c", 0, 0, 0.5], ["S", "4i", 0.2471, 0, 0.2921], ["S", "8j", 0.2311, 0.1597, 0.7097]]}}, "values": {"formation_energy_eV_per_atom": -1.858, "energy_above_hull_meV_per_atom": 18, "cohesive_energy_eV_per_atom": 4.82, "band_gap_eV": 1.21, "gap_is_direct": false, "least_direct_gap_eV": 1.43, "density_g_per_cm3": 2.7, "volume_Å3_per_atom": 21.06, "magnetic_order": "none", "dimensions_of_bonding": 3, "is_polar": false, "nearest_neighbours_Å": {"Ti–S": 2.45, "Sc–S": 2.57, "Na–S": 2.84}, "neighbours": {"Na": "6 S (4 at 2.84 and 2 at 2.89 Å) [NaS₆ octahedron, angles 76 to 102°]", "Sc": "6 S (4 at 2.57 and 2 at 2.58 Å) [ScS₆ octahedron, angles 84 to 93°]", "Ti": "6 S (2 at 2.45 and 4 at 2.46 Å) [TiS₆ octahedron]", "S1": "1 Ti at 2.45 Å, 2 Sc at 2.57 Å and 2 Na at 2.84 Å", "S2": "1 Ti at 2.46 Å, 2 Sc at 2.57 and 2.58 Å and 2 Na at 2.84 and 2.89 Å"}, "shortest_distances_of_other_pairs_Å": {"Na–Na": 3.63, "Sc–Ti": 3.64, "Sc–Sc": 3.65, "Na–Sc": 3.93, "Na–Ti": 3.96}, "lowest_mixture_of_other_formulas": [{"formula": "NaScS2", "space_group": "R-3m", "share_of_atoms": 0.727, "formation_energy_eV_per_atom": -2.018, "structure_is_from": "the Materials Project"}, {"formula": "TiS2", "space_group": "P-3m1", "share_of_atoms": 0.273, "formation_energy_eV_per_atom": -1.498, "structure_is_from": "the Materials Project"}], "energy_above_that_mixture_meV_per_atom": 18}, "notes_on_the_results": {"notes": ["Through its 6 S, Na shares edges with 3 Na, 4 Sc and 2 Ti, and corners with 4 Sc and 2 Ti. Through its 6 S, Sc shares edges with 4 Na, 3 Sc and 3 Ti, and corners with 4 Na. Through its 6 S, Ti shares edges with 4 Na and 6 Sc, and corners with 4 Na.", "No moments survive from a start with parallel spins.", "The band gap is indirect, from Γ to the zone-boundary point k = (0.5, 0.5, −0.5). The least direct gap lies at Γ. Here k is in the reciprocal axes of the conventional cell."]}, "run_times": {"relaxation_and_ground_state": ["The learned potential PET-MAD, first guess at the structure, which DFT may not use (11 atoms): 15 s on 4 vCPUs (AMD EPYC).", "r²SCAN single point, 2 runs (11 atoms): 9 s (180 k-points) and 13 s (45 k-points, spin-polarised) on 4 vCPUs.", "r²SCAN relaxation (11 atoms, 45 k-points, 4 steps): 12 s on 4 vCPUs (Intel Xeon).", "r²SCAN single point with band energies (11 atoms, 45 k-points, bands at 97 k-points): 6 s on 16 vCPUs (Intel Xeon).", "r²SCAN single point with band energies, 2 runs (11 atoms, 45 k-points): 5 s (bands at 15 k-points) and 6 s (bands at 32 k-points) on 4 vCPUs (AMD EPYC).", "Together these used 5.6 vCPU-minutes."]}}